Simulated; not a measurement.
{"formula": "SrIr2Zn3", "space_group": "P6/mmm", "property": "Mössbauer parameters", "of": {"nucleus": "193Ir"}, "method": {"name": "r²SCAN", "program": "dft", "known_error": "These runs use's own PAW data, which differ from the ground state's."}, "notes": ["Spin–orbit coupling is left out, which can move the gradients at and beside Ir. In our tests it moved some heavy elements' by next to nothing, and Bi's in Bi₂Se₃ by over half."], "values": {"sites": {"Ir": {"isomer_shift_mm_per_s": -0.08, "quadrupole_splitting_mm_per_s": -3.08, "Vzz_1e21_V_per_m2": -18.4, "asymmetry": 0.73, "Vzz_axis": "at right angles to c"}}}, "structure": {"cell": {"a": 9.469, "c": 4.128}, "sites": [["Sr", "1a", 0, 0, 0], ["Sr", "2d", "1/3", "2/3", 0.5], ["Ir", "6l", 0.1811, 0.3622, 0], ["Zn", "3f", 0.5, 0, 0], ["Zn", "6k", 0.2941, 0, 0.5]], "relaxed_in": "r²SCAN", "starting_structure": "a guess, made by putting other elements into another crystal's structure, and relaxing or resizing it with learned potentials"}, "ground_state": {"method": "r²SCAN", "program": "dft", "energy_above_hull_meV_per_atom": 0, "magnetic_order": "none"}, "notes_on_the_results": {"notes": ["The parameters are for atoms at rest. Velocities are for the γ ray of 73 keV. The splitting has the sign of eQVzz, for the ground level's tabulated quadrupole moment Q of +751 mb (Stone, IAEA, INDC(NDS)-0833, 2021).", "By Löwdin's projections in the DFT code, Ir's d orbitals hold 8.51 electrons, and dxy + dx²−y² − (dxz + dyz)/2 − dz² is +0.17, with z along the axis of Vzz. These counts move charge from anions to cations, so they compare only between sites with like neighbours, and to about 0.03 electron. A positive imbalance makes Vzz more positive, but uneven p orbitals, which aren't counted, often outweigh it.", "The isomer shift is against Ir metal, from the density at the nucleus by a straight line that is fitted to the measured shifts of 7 sites. So few sites make the known error itself unsure, and five of them are complex ions, which we calculated in salts of our own choice.", "The remaining notes are on the crystal's structure and ground state.", "An estimate puts this formula's other structure higher. It rests on a stored DFT result in the DFT code's r²SCAN+rVV10, shifted by a fit to the scale of the DFT code's r²SCAN. Only the shift depends on a structure that a learned potential relaxed."]}, "run_times": {"this_property": ["r²SCAN single point with electric field gradients (18 atoms, 784 k-points): 1.9 min on 4 vCPUs (Intel Xeon).", "r²SCAN single point with electric field gradients on a coarser k-mesh as a check (18 atoms, 324 k-points): 39 s on 4 vCPUs (Intel Xeon).", "r²SCAN single point (18 atoms, 324 k-points): 1.8 min on 4 vCPUs (Intel Xeon).", "Together these used 18 vCPU-minutes."]}}